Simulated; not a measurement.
{"formula": "BaSrZnO3", "space_group": "Cmcm", "property": "orbital make-up of the electronic states", "method": {"name": "r²SCAN, with Löwdin's projections of the states", "program": "our DFT code", "known_error": "In our tests on 61 crystals, our DFT code and VASP agreed within 0.05 eV on a centre and 1 point on a share nine times in ten, but another choice of orbitals often changes a share by 10 to 60% of itself, and typically moves a centre by 0.1 eV, or by 0.3 for an early metal's d and 0.7 for a metal's p."}, "notes": ["Our DFT code projects the states on free atoms' orbitals, made orthogonal by Löwdin's method, and our own script averages over energy, so counts and shares are approximate.", "A shell's centre is the mean energy of the middle 80% of its filled states, over all its element's atoms, and its marks are the means around their 10% and 90% points. Its count includes its share of the bonds, so a formally empty shell has one too.", "What a shell has below the lowest energy that is counted, as in the 2s bands of N, O and F, is left out, so its count can be short.", "In our tests against measurement (in arXiv:1505.05245 and arXiv:2007.11150), r²SCAN put the d states of Zn and Cd 1.6 to 3.2 eV too high.", "Energies are from the valence-band top, and states are counted down to −12 eV, or −17 for Ba 5p and Zn 3d. A shell may have gaps between its marks, so its centre is a mean and needn't be a level. Weight in a distant band can pull a mark far out, and the centre too.", "The shares of the highest filled and the lowest empty state are means over any states that are degenerate with them. Those within 0.3 eV can differ, since a flatter band nearby can outweigh that state.", "The empty d shells of Ba and Sr are projected on for the shares, and not for the counts.", "The d shells of Ba and Sr are wide enough to take in part of the neighbours' states, so their weight in the filled states can be too high.", "These states are calculated without spin–orbit coupling, which would split Ba 5p.", "The remaining notes are on the crystal's structure and ground state.", "The gap in r²SCAN is typically 20 to 30% too narrow, by our tests."], "caution": "Some of these results are doubtful; see the notes after them.", "structure": {"cell": {"a": 3.561, "b": 11.847, "c": 10.128}, "sites": [["Ba", "4c", 0, 0.242, 0.25], ["Sr", "4a", 0, 0, 0], ["Zn", "4c", 0, 0.517, 0.25], ["O", "4c", 0, 0.9285, 0.25], ["O", "8f", 0, 0.3805, 0.6009]], "relaxed_in": "r²SCAN", "starting_structure": "a calculated one from the Alexandria database"}, "values": {"filled_shells": {"Ba 5p": {"electrons_per_atom": 5.9, "centre_eV": -11.11, "lower_mark_eV": -11.5, "upper_mark_eV": -10.5}, "Zn 3d": {"electrons_per_atom": 9.9, "centre_eV": -5.07, "lower_mark_eV": -5.4, "upper_mark_eV": -3.3}, "O 2p": {"electrons_per_atom": 5.4, "centre_eV": -1.31, "lower_mark_eV": -3.7, "upper_mark_eV": -0.3}}, "shares_within_0.3_eV_of_the_valence_band_top_percent": {"O 2p": 86, "Zn 3d": 6, "Ba 5d": 2, "Sr 4d": 2, "the rest": 4}, "shares_within_0.3_eV_of_the_conduction_band_bottom_percent": {"O 2p": 9, "Ba 5d": 8, "Sr 4d": 6, "the rest": 77}, "shares_of_the_highest_filled_state_percent": {"O 2p": 90, "Zn 3d": 7, "the rest": 3}, "shares_of_the_lowest_empty_state_percent": {"Ba 5d": 6, "O 2p": 6, "Sr 4d": 6, "the rest": 82}}, "ground_state": {"method": "r²SCAN", "program": "our DFT code", "energy_above_hull_meV_per_atom": 88, "magnetic_order": "none"}, "notes_on_the_results": {"notes": ["The highest energy at which Ba 5p holds most of the states is −10.47 eV, and the next band begins 4.95 eV above that.", "The rest of the states lies in shells that aren't named, such as most elements' outer s, or in no orbital, as between the atoms. At the conduction-band bottom it is so large that the named shells are a poor description. Most metals' empty p shells aren't projected on, so their neighbours' counts and shares take in part of that weight."]}, "run_times": {"this_property": ["Our DFT code, r²SCAN single point with density of states, 2 runs (12 atoms, 192 k-points, 1,536-point k-mesh for the density of states): 22 to 29 s each on 16 vCPUs (AMD EPYC).", "Of these, the runs added for the analysis of the shells (methods run: r²SCAN) used 5.9 vCPU-minutes.", "Of these, the runs added for the analysis of the band edges (methods run: r²SCAN) used 7.7 vCPU-minutes.", "A calculation may also rest on runs that weren't added for it."]}}